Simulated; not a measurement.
{"material": "amorphous SiO₂/largely crystalline HfO₂ with an oxide layer of 75% Ba and 25% Gd", "family": "dipole layers between amorphous silica and largely crystalline hafnia", "design": {"dopant": "Gd", "codopant": "Ba", "share": 75}, "added_cations_1e14_per_cm2": {"Ba": 5.44, "Gd": 1.81}, "method": "Learned potentials made this structure. NEP89 quenched the two films, and PET-MAD relaxed them, and then, with every mass set to 25 u, melted the middle of the stack at 5000 K, held it at 3200 K for 4.5 ps, cooled it to 1400 K in 9 ps and then to 100 K, and relaxed it. r²SCAN in VASP at 420 eV (PAW, Γ point, dipole correction) then relaxed it for up to 12 steps, towards 0.12 eV/Å. Atoms tagged 0 stayed where the potentials put them, and those tagged 2 moved as one body. A threshold shift is the vacuum step of a blank, which is the same stack with a layer of HfO₂, less this stack's. The learned potential is poor for open 4f shells, so it melted Y in place of Gd, and only the DFT relaxation tells the two apart. There Gd is trivalent, with its 4f electrons held in the core, so their levels are left out of the gap. Our DFT code has no PAW file of Eu, Gd or Yb with 4f in the core, so VASP calculated these cells. The undoped ones are our DFT code's.", "check_against_measurements": "This method missed its check: for six elements, differences between mean shifts were 0.32 V off, where 0.25 was allowed and predicting no change gives 0.44. That supports a large change's direction, and not its size. The other quantities are unchecked. No measured shift was compared for Ba. Measured with Gd alone, in other stacks: about −0.35 V from a cap of unknown dose, though +0.11 V without the gate's silicon overlayer (Caraveo-Frescas et al., Applied Physics Letters, 2012).", "limits": "There is no silicon channel, gate metal or fixed charge, and the layer was put at the interface by hand. The potentials have no explicit long-range electrostatics. PET-MAD's energies favour large dipoles more than r²SCAN's do, so it probably exaggerates differences between layers. The slab's free faces can set its gap. The melt's height is fixed by an assumed volume for each oxide, which the added thickness mostly repeats.", "note": "This is one small glass. Its step scatters from glass to glass by 0.6 to 1.2 V, depending on the layer, so only the mean of many is a prediction. A state's shares are of its weight inside VASP's PAW spheres, and another division would give other shares.", "zero_of_the_shifts": "The blank only adds HfO₂ to HfO₂, which should shift nothing, yet its vacuum step lies 0.26 ± 0.05 V from that of the stack with no layer, for an unknown cause. So the zero of these shifts is unsure by about that much, and those from the blank were mostly more negative than the measured ones.", "threshold_shift_of_all_cells_V": {"mean": -1.005, "standard_error": 0.079, "cells": 126, "mean_from_the_stack_with_no_layer": -0.74}, "r2SCAN": {"vacuum_step_hafnia_less_silica_eV": -0.978, "slab_gap_eV": 3.389, "highest_filled_state_shares": {"O": 0.78, "Si": 0.0, "Hf": 0.01, "Ba": 0.07, "Gd": 0.14}, "lowest_empty_state_shares": {"O": 0.15, "Si": 0.0, "Hf": 0.79, "Ba": 0.05, "Gd": 0.0}, "threshold_shift_V": -0.615, "largest_force_left_eV_per_angstrom": 0.188, "dopants": {"Ba": {"effective_coordination_number": 5.42, "oxygen_bond_angstrom": 2.7, "share_of_its_oxygens_on_Si": 0.5, "share_of_its_oxygens_on_Hf": 0.54}, "Gd": {"effective_coordination_number": 5.55, "oxygen_bond_angstrom": 2.279, "share_of_its_oxygens_on_Si": 0.08, "share_of_its_oxygens_on_Hf": 0.92}}, "Si_O_Si_bridges": 44, "oxygens_on_one_Si": 8, "O_O_bonds": 0}, "structure_from_the_learned_potentials": {"cell_angstrom": [10.5, 10.5, 30.0], "elements": "O O O Si O O Si O O Si Si Si O O Si Si O Si O Si O Si Si Si O O Si O Si O O O Si Si O O Si O O Si O O Si O O O O O O O O O O Si O Si Si O O Si O O O O O O O O Si O O O O O O O Hf Hf Hf Hf Hf Hf O Hf O Hf O O O O Hf O Hf O O O Hf O O Hf O O O O O O Hf Hf O O O O Hf Hf O O O O O O O O O O Hf O O O O O Hf Hf Hf Hf O Hf O Hf O O O O O Hf O O O Ba Ba Gd Gd Ba O O Ba O Ba O O Ba O", "tags": "10010000100000111011110111110010001010000100001011110011000110000111010121122221211111121222112222112211111121212121211121222121221122221212122111111111111111111", "positions_angstrom": [[1.908, 10.073, 13.102], [1.394, 6.51, 7.626], [8.62, 4.161, 5.369], [0.454, 5.605, 10.668], [8.257, 10.079, 8.909], [5.277, 7.773, 5.841], [3.845, 8.242, 6.409], [9.301, 0.424, 6.807], [5.489, 8.171, 10.38], [4.896, 7.31, 9.119], [1.675, 0.043, 8.995], [8.517, 4.153, 8.497], [9.757, 8.275, 7.54], [2.667, 0.768, 7.958], [8.501, 10.228, 10.544], [6.999, 2.464, 11.261], [5.715, 2.291, 12.231], [6.628, 7.547, 6.695], [3.947, 6.255, 9.95], [2.879, 9.835, 11.815], [4.09, 2.073, 10.126], [6.538, 7.941, 11.591], [4.367, 3.67, 6.412], [4.939, 6.962, 13.796], [9.987, 10.213, 11.07], [9.693, 5.693, 11.805], [8.2, 5.236, 11.327], [0.954, 9.685, 15.533], [2.022, 5.938, 6.244], [6.277, 7.185, 8.262], [7.764, 8.972, 11.358], [3.202, 4.806, 6.277], [3.911, 0.792, 6.947], [8.727, 9.536, 7.458], [6.499, 2.751, 9.74], [3.847, 7.892, 8.013], [2.0, 0.125, 14.743], [3.892, 2.138, 5.989], [4.679, 3.568, 8.001], [0.535, 7.675, 8.347], [0.061, 2.708, 6.538], [7.86, 3.724, 11.876], [7.195, 4.681, 6.039], [7.486, 8.92, 6.627], [1.434, 8.998, 8.591], [0.747, 5.16, 5.527], [1.567, 1.686, 14.762], [3.81, 9.864, 6.166], [0.146, 6.973, 9.778], [7.862, 1.115, 11.171], [3.817, 7.41, 14.848], [4.268, 0.142, 11.943], [7.202, 4.192, 7.577], [10.064, 4.243, 6.189], [7.165, 6.416, 11.698], [3.252, 6.638, 11.39], [5.148, 2.332, 8.93], [7.341, 6.294, 5.978], [0.371, 0.977, 8.793], [4.232, 1.783, 11.725], [2.146, 0.083, 10.541], [2.702, 7.331, 5.654], [9.688, 4.899, 7.64], [8.979, 2.593, 8.614], [5.714, 4.137, 5.561], [1.773, 6.008, 11.573], [0.515, 4.141, 10.138], [8.205, 5.084, 9.744], [9.943, 1.676, 7.662], [4.21, 6.112, 12.577], [5.21, 1.019, 7.943], [2.977, 8.253, 11.536], [9.969, 0.827, 24.631], [1.01, 1.381, 18.926], [9.824, 1.848, 20.776], [1.22, 3.22, 22.615], [2.973, 4.637, 23.096], [1.22, 1.974, 24.203], [8.226, 7.219, 24.206], [9.914, 5.409, 19.023], [6.472, 4.638, 23.096], [8.193, 2.885, 20.57], [3.099, 1.87, 20.448], [7.983, 8.239, 20.678], [1.09, 4.093, 18.917], [4.809, 10.398, 16.774], [9.895, 9.046, 20.696], [8.231, 8.468, 22.624], [8.382, 6.84, 19.244], [1.222, 5.748, 22.816], [9.973, 9.883, 23.109], [1.224, 8.469, 22.623], [1.107, 2.791, 20.448], [1.646, 9.221, 18.724], [9.976, 8.516, 24.585], [2.971, 8.517, 24.579], [8.221, 1.972, 24.201], [2.97, 3.27, 24.571], [6.327, 7.049, 20.795], [6.473, 5.634, 19.302], [9.97, 3.268, 24.576], [4.721, 0.499, 22.812], [0.852, 6.749, 19.281], [5.94, 6.061, 14.725], [4.922, 6.981, 18.741], [6.627, 5.674, 17.235], [4.993, 6.761, 16.6], [4.73, 8.407, 20.338], [4.723, 5.752, 22.808], [3.292, 5.704, 16.934], [6.469, 3.269, 24.567], [3.107, 7.188, 20.598], [2.97, 9.886, 23.105], [7.32, 2.692, 17.34], [2.976, 6.075, 24.624], [6.55, 9.583, 20.882], [8.224, 0.495, 22.817], [9.87, 4.448, 20.923], [2.998, 4.319, 20.992], [2.977, 9.689, 20.967], [2.971, 0.829, 24.627], [8.157, 3.488, 15.806], [1.219, 0.497, 22.818], [4.719, 3.225, 22.612], [6.471, 9.886, 23.104], [6.468, 2.008, 19.947], [6.473, 6.075, 24.623], [4.534, 9.756, 18.771], [8.227, 3.22, 22.615], [8.224, 5.748, 22.812], [2.76, 0.4, 19.097], [4.786, 3.023, 20.526], [4.72, 1.975, 24.197], [4.724, 7.221, 24.202], [9.972, 6.073, 24.628], [9.973, 4.635, 23.1], [8.076, 4.083, 18.88], [1.223, 7.22, 24.207], [3.392, 1.249, 17.44], [6.474, 8.517, 24.576], [4.909, 4.255, 18.978], [4.722, 8.474, 22.62], [6.469, 0.828, 24.625], [1.409, 8.289, 20.468], [9.941, 5.377, 17.056], [6.522, 4.372, 21.029], [3.589, 10.487, 15.137], [9.885, 9.901, 17.912], [10.224, 8.272, 12.795], [8.192, 5.667, 15.645], [2.953, 5.536, 19.14], [1.299, 7.145, 16.039], [9.54, 7.012, 14.744], [5.797, 8.137, 13.012], [3.945, 2.847, 15.029], [5.98, 1.47, 16.472], [0.6, 2.145, 11.71], [8.741, 1.535, 17.757], [3.099, 2.485, 12.561], [0.327, 2.777, 16.744], [5.671, 8.624, 16.518]]}, "structure_after_r2SCAN": {"cell_angstrom": [10.5, 10.5, 30.0], "elements": "O O O Si O O Si O O Si Si Si O O Si Si O Si O Si O Si Si Si O O Si O Si O O O Si Si O O Si O O Si O O Si O O O O O O O O O O Si O Si Si O O Si O O O O O O O O Si O O O O O O O Hf Hf Hf Hf Hf Hf O Hf O Hf O O O O Hf O Hf O O O Hf O O Hf O O O O O O Hf Hf O O O O Hf Hf O O O O O O O O O O Hf O O O O O Hf Hf Hf Hf O Hf O Hf O O O O O Hf O O O Ba Ba Gd Gd Ba O O Ba O Ba O O Ba O", "tags": "10010000100000111011110111110010001010000100001011110011000110000111010121122221211111121222112222112211111121212121211121222121221122221212122111111111111111111", "positions_angstrom": [[1.858, 9.98, 12.985], [1.394, 6.51, 7.626], [8.62, 4.161, 5.369], [0.391, 5.585, 10.649], [8.257, 10.079, 8.909], [5.277, 7.773, 5.841], [3.845, 8.242, 6.409], [9.301, 0.424, 6.807], [5.454, 8.198, 10.365], [4.896, 7.31, 9.119], [1.675, 0.043, 8.995], [8.517, 4.153, 8.497], [9.757, 8.275, 7.54], [2.667, 0.768, 7.958], [8.513, 10.234, 10.546], [7.035, 2.467, 11.248], [5.775, 2.17, 12.206], [6.628, 7.547, 6.695], [3.963, 6.211, 9.892], [2.872, 9.777, 11.746], [4.109, 2.066, 10.144], [6.472, 8.002, 11.61], [4.367, 3.67, 6.412], [4.773, 6.956, 13.745], [10.004, 10.091, 11.039], [9.651, 5.731, 11.794], [8.156, 5.29, 11.307], [0.756, 9.474, 15.279], [2.022, 5.938, 6.244], [6.277, 7.185, 8.262], [7.65, 9.094, 11.406], [3.202, 4.806, 6.277], [3.911, 0.792, 6.947], [8.727, 9.536, 7.458], [6.516, 2.72, 9.723], [3.847, 7.892, 8.013], [1.834, -0.051, 14.611], [3.892, 2.138, 5.989], [4.679, 3.568, 8.001], [0.535, 7.675, 8.347], [0.061, 2.708, 6.538], [7.782, 3.796, 11.869], [7.195, 4.681, 6.039], [7.486, 8.92, 6.627], [1.434, 8.998, 8.591], [0.747, 5.16, 5.527], [1.379, 1.513, 14.618], [3.81, 9.864, 6.166], [0.118, 6.95, 9.748], [8.031, 1.203, 11.146], [3.592, 7.299, 14.778], [4.262, 0.076, 11.925], [7.202, 4.192, 7.577], [10.064, 4.243, 6.189], [7.147, 6.497, 11.676], [3.21, 6.591, 11.3], [5.148, 2.332, 8.93], [7.341, 6.294, 5.978], [0.371, 0.977, 8.793], [4.265, 1.726, 11.742], [2.168, 0.102, 10.514], [2.702, 7.331, 5.654], [9.688, 4.899, 7.64], [8.979, 2.593, 8.614], [5.714, 4.137, 5.561], [1.753, 5.936, 11.494], [0.381, 4.101, 10.156], [8.166, 5.107, 9.724], [9.943, 1.676, 7.662], [4.167, 6.096, 12.49], [5.21, 1.019, 7.943], [2.946, 8.208, 11.402], [9.41, 0.273, 24.475], [0.582, 1.03, 18.717], [9.252, 1.326, 20.455], [0.66, 2.666, 22.459], [2.413, 4.084, 22.941], [0.66, 1.421, 24.047], [7.666, 6.666, 24.05], [9.384, 4.947, 18.918], [5.912, 4.085, 22.94], [7.624, 2.414, 20.409], [2.551, 1.364, 20.354], [7.418, 7.732, 20.537], [0.559, 3.669, 18.768], [4.501, 10.146, 16.761], [9.345, 8.581, 20.672], [7.672, 7.915, 22.468], [7.833, 6.349, 19.132], [0.662, 5.194, 22.66], [9.413, 9.33, 22.953], [0.664, 7.915, 22.467], [0.583, 2.356, 20.281], [0.992, 8.839, 18.619], [9.416, 7.962, 24.43], [2.412, 7.964, 24.423], [7.661, 1.419, 24.045], [2.41, 2.716, 24.416], [5.782, 6.554, 20.684], [5.936, 5.148, 19.195], [9.411, 2.715, 24.421], [4.161, -0.055, 22.657], [0.279, 6.306, 19.195], [5.734, 6.015, 14.663], [4.467, 6.54, 18.586], [6.093, 5.045, 17.057], [4.615, 6.457, 16.486], [4.197, 7.921, 20.192], [4.163, 5.198, 22.652], [2.898, 5.367, 16.688], [5.909, 2.715, 24.411], [2.566, 6.726, 20.39], [2.41, 9.332, 22.95], [6.912, 2.706, 16.983], [2.416, 5.521, 24.469], [6.002, 9.077, 20.727], [7.664, -0.058, 22.661], [9.36, 3.91, 20.786], [2.417, 3.807, 20.83], [2.422, 9.193, 20.822], [2.411, 0.275, 24.472], [7.812, 3.31, 15.408], [0.659, -0.057, 22.662], [4.159, 2.672, 22.457], [5.911, 9.333, 22.949], [5.922, 1.47, 19.969], [5.913, 5.522, 24.468], [3.975, 9.28, 18.658], [7.667, 2.666, 22.459], [7.664, 5.195, 22.657], [2.256, -0.067, 18.981], [4.239, 2.514, 20.387], [4.16, 1.421, 24.041], [4.164, 6.668, 24.047], [9.412, 5.52, 24.473], [9.413, 4.081, 22.945], [7.515, 3.717, 18.803], [0.663, 6.667, 24.052], [3.062, 0.899, 17.47], [5.914, 7.964, 24.421], [4.368, 3.784, 18.86], [4.162, 7.92, 22.465], [5.909, 0.275, 24.47], [0.854, 7.831, 20.338], [9.452, 5.012, 16.977], [5.952, 3.881, 20.885], [3.389, 10.308, 15.099], [9.164, 9.98, 18.367], [10.137, 8.261, 12.907], [7.867, 5.522, 15.468], [2.45, 5.065, 18.953], [0.815, 7.108, 16.332], [9.292, 6.933, 14.796], [5.673, 8.139, 13.015], [3.629, 2.749, 15.155], [5.6, 1.296, 16.463], [0.616, 2.067, 11.71], [8.316, 1.563, 17.542], [3.142, 2.425, 12.603], [-0.096, 2.501, 16.474], [5.364, 8.334, 16.577]]}, "run_times": ["melt and quench of 2 cells with the learned potential PET-MAD, 64 runs (161 atoms): 1,948 to 7,378 s each on 4 vCPUs (AMD EPYC, Intel Xeon).", "r²SCAN relaxation in VASP, 126 runs (161 atoms): 1,208 to 7,001 s each on 16 vCPUs (AMD EPYC, Intel Xeon).", "HSE06 single point in VASP, 4 runs (161 atoms): 1,937 to 2,268 s each on 16 vCPUs (AMD EPYC)."]}